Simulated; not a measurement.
{"formula": "HfS2", "space_group": "Fd-3m", "property": "effective masses", "method": {"name": "r²SCAN without spin–orbit coupling or phonons, as the bare bands' conductivity masses, averaged over each edge's carriers at 300 K", "program": "The DFT code and BoltzTraP2 26.3.1", "known_error": "In our tests against HSE06 with spin–orbit coupling, r²SCAN's mean masses were 8% off for the electrons of 12 semiconductors and 13% off for the holes of nine, which were mostly too light."}, "notes": ["The distance to the next band is the least at one k-point, among the states within 0.1 eV of the edge.", "Spin–orbit coupling splits a degenerate valence top, and in our tests on nine cubic crystals made the holes' density-of-states mass 1.8 times lighter."], "structure": {"origin_choice": 2, "cell": {"a": 10.359}, "sites": [["Hf", "16c", 0, 0, 0], ["S", "32e", 0.246, 0.246, 0.246]], "relaxed_in": "r²SCAN", "starting_structure": "a calculated one from the Alexandria database"}, "values": {"electron_mass_mₑ": 0.37, "electron_density_of_states_mass_mₑ": 0.57, "effective_density_of_conduction_states_at_300_K_per_cm3": 1.1e+19, "conduction_bottom_at": "Γ", "distance_to_the_next_conduction_band_eV": 0.0, "hole_mass_mₑ": 0.94, "hole_density_of_states_mass_mₑ": 2.1, "effective_density_of_valence_states_at_300_K_per_cm3": 7.9e+19, "valence_top_at": "Γ", "distance_to_the_next_valence_band_eV": 0.0}, "ground_state": {"method": "r²SCAN", "program": "dft", "energy_above_hull_meV_per_atom": 9, "magnetic_order": "none"}, "notes_on_the_results": {"notes": ["Two bands meet at the conduction bottom.", "Three bands meet at the valence top.", "The remaining notes are on the crystal's structure and ground state.", "The crystal lies 9 meV per atom above another structure of this formula, one from the Materials Project in space group P-3m1.", "At its size, the gap in r²SCAN is typically 20 to 40% too narrow, by our tests, and can be under half the real one."]}, "run_times": {"this_property": ["r²SCAN single point with band energies, 3 runs (12 atoms, 5×5×5 k-mesh): from 7 s (bands at 16 k-points) to 14 s (bands at 56 k-points) on 4 vCPUs (AMD EPYC), summing to 34 s.", "r²SCAN single point with band energies, 3 runs (12 atoms, 5×5×5 k-mesh): from 10 s (bands at 96 k-points) to 17 s (bands at 320 k-points) on 16 vCPUs (AMD EPYC), summing to 41 s.", "BoltzTraP2, band interpolation and Boltzmann transport (12 atoms, 5 bands, 203 irreducible k-points): 9 s on 4 vCPUs (AMD EPYC).", "Together these used 14 vCPU-minutes."]}}